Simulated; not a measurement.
{"formula": "NaTlMgBr6", "space_group": "P-31c", "property": "electric field gradients and quadrupole couplings", "method": {"name": "r²SCAN+rVV10", "program": "dft", "known_error": "In our tests on 74 crystals, 83 quadrupole couplings of various elements lay typically 10% from the measured ones, and within 25% four times in five, though small ones can be far off."}, "notes": ["The gradients are for atoms at rest. Vzz is the tensor's principal value of largest size. A coupling is the size of eQVzz/h, for the isotope's tabulated quadrupole moment Q (Stone, IAEA, INDC(NDS)-0833, 2021).", "Spin–orbit coupling is left out, which can move the gradients at and beside Tl. In our tests it moved some heavy elements' by next to nothing, and Bi's in Bi₂Se₃ by over half.", "We haven't compared a gradient at Tl with measurement, so the known error doesn't cover it.", "The remaining notes are on the crystal's structure and ground state.", "The gap of a halide in r²SCAN+rVV10 is typically 25 to 35% too narrow, by our tests."], "caution": "Some of these results are doubtful; see the notes after them.", "values": {"sites": {"Na": {"Vzz_1e21_V_per_m2": -0.108, "asymmetry": 0.0, "isotope": "23Na", "quadrupole_coupling_size_MHz": 0.272, "highest_NQR_line_MHz": 0.136}, "Tl": {"Vzz_1e21_V_per_m2": 1.18, "asymmetry": 0.0}, "Mg": {"Vzz_1e21_V_per_m2": -0.023, "asymmetry": 0.0, "isotope": "25Mg", "quadrupole_coupling_size_MHz": 0.11, "highest_NQR_line_MHz": 0.033}, "Br": {"Vzz_1e21_V_per_m2": 24.5, "asymmetry": 0.9, "Vzz_axis": "towards a neighbouring Tl", "isotope": "79Br", "quadrupole_coupling_size_MHz": 183, "highest_NQR_line_MHz": 103}}}, "structure": {"cell": {"a": 6.876, "c": 12.892}, "sites": [["Na", "2b", 0, 0, 0], ["Tl", "2c", "1/3", "2/3", 0.25], ["Mg", "2d", "2/3", "1/3", 0.25], ["Br", "12i", 0.0108, 0.3602, 0.6292]], "relaxed_in": "r²SCAN+rVV10", "starting_structure": "a calculated one from the Alexandria database"}, "ground_state": {"method": "r²SCAN+rVV10", "program": "dft", "energy_above_hull_meV_per_atom": 13, "magnetic_order": "none"}, "notes_on_the_results": {"notes": ["By Löwdin's projections, Br's p orbital along the axis of Vzz holds 1.66 electrons, and the two across it 1.92 each on average. These counts move charge from anions to cations, so they compare only between sites with like neighbours, and to about 0.03 electron. In our tests such counts followed large changes of a gradient, but not always those of about 10%.", "Where the asymmetry is near 1, Vzz's sign and axis say little."]}, "run_times": {"this_property": ["r²SCAN+rVV10 single point with electric field gradients (18 atoms, 75 k-points): 34 s on 4 vCPUs (Intel Xeon).", "r²SCAN+rVV10 single point (18 atoms, 75 k-points): 25 s on 4 vCPUs (Intel Xeon).", "Together these used 3.9 vCPU-minutes."]}}